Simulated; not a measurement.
{"formula": "NdB6", "space_group": "Pm-3m", "property": "relaxed structure and ground state", "method": {"name": "r²SCANh", "program": "our DFT code", "in_general": "The crystal is relaxed with density functional theory in our DFT code, a plane-wave PAW code, using r²SCANh, a hybrid of r²SCAN with a tenth of exact exchange, with spin. DFT starts from a learned potential's guess (PET-MAD or PET-OMat) where that lies near the starting structure, and from the starting structure too where the guess goes far. A few collinear magnetic orders are tried wherever a moment survives, and the relaxation keeps the starting symmetry unless such an order lowers it. All this is at 0 K, for perfectly ordered crystals, without zero-point energy, spin–orbit coupling, a Hubbard U or long-range dispersion forces. Here r²SCAN relaxes each crystal first and searches its magnetic orders. r²SCANh then relaxes it again on a coarser k-mesh, and its energy is corrected to the usual mesh by the change that r²SCAN shows between the two. That leaves an error of about 2 meV per atom in an insulator, and up to 20 in a metal. Where both functionals give a crystal no moments and a gap of over 0.15 eV, and r²SCAN shows that the coarser mesh displaces its structure, that is corrected in the same way.", "caveats": ["Holding 4f in the core can leave false steps in formation energy against La and Lu, which keep it in the valence. We haven't measured them in r²SCANh. A frozen 4f shell overstates the lanthanides' contraction. In our r²SCAN tests against measured cells, insulators' volumes were typically 2% too large with Pr or Nd and 1 to 2% too small with Dy to Tm, against 0.5% too large with Y, La or Lu.", "Our PAW files hold the 4f electrons of Nd in the core, as those of a trivalent ion, so its 4f moments and levels are left out unless a method treats that shell by name."]}, "notes": ["Nd is calculated as trivalent, with its 4f electrons held in the core, so their moment and levels are left out. Its PAW file is pslibrary's, regenerated by Quantum ESPRESSO 7.5's atomic code with an added f projector that was set by agreement with VASP.", "Holding 4f in the core can leave false steps in formation energy against La and Lu, which keep it in the valence. We haven't measured them in r²SCANh. A frozen 4f shell overstates the lanthanides' contraction. In our r²SCAN tests against measured cells, insulators' volumes were typically 2% too large with Pr or Nd and 1 to 2% too small with Dy to Tm, against 0.5% too large with Y, La or Lu.", "r²SCANh began from r²SCAN's result, and ran on a coarser k-mesh. Its energy is corrected to the usual mesh by the change that r²SCAN shows between the two, which in a metal leaves it uncertain by 5 to 20 meV per atom."], "values": {"volume_Å3_per_atom": 10.02, "density_g_per_cm3": 4.95, "formation_energy_eV_per_atom": -0.553, "band_gap_eV": 0.0, "magnetic_order_without_4f_moments": "none"}, "structure": {"cell": {"a": 4.124}, "sites": [["Nd", "1a", 0, 0, 0], ["B", "6f", 0.2001, 0.5, 0.5]], "relaxed_in": "r²SCANh", "starting_structure": "a measured one from the Crystallography Open Database", "before_relaxation": {"space_group": "Pm-3m", "cell": {"a": 4.128}, "sites": [["Nd", "1a", 0, 0, 0], ["B", "6f", 0.207, 0.5, 0.5]]}}, "measured": ["Measured at an unlisted temperature: a = 4.128 Å (Blum and Bertaut, Acta Crystallographica 7, 81, 1954; COD 2311004). The relaxed volume is 0.3% smaller. In the measured cell, the relaxed fractional coordinates put every atom within 0.03 Å of its measured place."], "notes_on_the_results": {"notes": ["Relaxed NdB₆: space group Pm-3m, 7 atoms in the primitive cell, 10.02 Å³ per atom, 4.95 g/cm³", "Neighbours: Nd has 24 B at 3.03 Å. B has 5 B (1 at 1.65 and 4 at 1.75 Å) and 4 Nd at 3.03 Å.", "Formation energy: −0.553 eV per atom, from double hcp Nd (space group P6_3/mmc) and α-rhombohedral B (space group R-3m).", "Magnetism: no moments. Nd's 4f moment is left out, since its 4f electrons are held in the core.", "r²SCAN had relaxed the crystal to 10.06 Å³ per atom.", "Band gap (r²SCANh): none, so it is a metal."]}, "run_times": {"this_calculation": ["Our DFT code, r²SCAN single point, 6 runs (7 atoms): from 3 s (1,372 k-points) to 5 s (500 k-points, light settings) on 4 vCPUs (AMD EPYC), summing to 24 s.", "Our DFT code, r²SCAN relaxation (7 atoms, 9×9×9 k-mesh, 6 steps): 5 s on 4 vCPUs (AMD EPYC).", "Our DFT code, r²SCANh relaxation (7 atoms, 256 k-points, 4 steps): 30 s on 16 vCPUs (AMD EPYC).", "Together these used 9.9 vCPU-minutes."]}}